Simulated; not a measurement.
{"formula": "Sr2Pt4Sn3Si", "space_group": "P-4m2", "property": "orbital make-up of the electronic states", "method": {"name": "r²SCAN, with Löwdin's projections of the states", "program": "our DFT code", "known_error": "In our tests on 61 crystals, our DFT code and VASP agreed within 0.05 eV on a centre and 1 point on a share nine times in ten, but another choice of orbitals often changes a share by 10 to 60% of itself, and typically moves a centre by 0.1 eV, or by 0.3 for an early metal's d and 0.7 for a metal's p."}, "notes": ["Our DFT code projects the states on free atoms' orbitals, made orthogonal by Löwdin's method, and our own script averages over energy, so counts and shares are approximate.", "A shell's centre is the mean energy of the middle 80% of its filled states, over all its element's atoms, and its marks are the means around their 10% and 90% points. Its count includes its share of the bonds, so a formally empty shell has one too.", "Energies are from the Fermi level, and states are counted down to −12 eV, or −17 for Sn 5s, Sn 5p and Si 3p. A shell may have gaps between its marks, so its centre is a mean and needn't be a level. Weight in a distant band can pull a mark far out, and the centre too.", "Densities of states are of both spins, and are converged to about 5%, except beside narrow peaks and in dips. Those at the Fermi level are averaged over about 0.1 eV, so beside a steep edge they take in its tail.", "The rest of the states lies in shells that aren't named, such as most elements' outer s, or in no orbital, as between the atoms. Most metals' empty p shells aren't projected on, so their neighbours' counts and shares take in part of that weight.", "The empty d shell of Sr is projected on for the shares, and not for the counts.", "The d shell of Sr is wide enough to take in part of the neighbours' states, so its weight at the Fermi level can be too high.", "These states are calculated without spin–orbit coupling, which would split Pt 5d and Sn 5p."], "structure": {"cell": {"a": 4.585, "c": 10.513}, "sites": [["Sr", "2g", 0, 0.5, 0.2534], ["Pt", "1a", 0, 0, 0], ["Pt", "1b", 0.5, 0.5, 0], ["Pt", "2g", 0, 0.5, 0.6149], ["Sn", "1c", 0.5, 0.5, 0.5], ["Sn", "2g", 0, 0.5, 0.8702], ["Si", "1d", 0, 0, 0.5]], "relaxed_in": "r²SCAN", "starting_structure": "a calculated one from the Alexandria database"}, "values": {"filled_shells": {"Pt 5d": {"electrons_per_atom": 9.1, "centre_eV": -3.53, "lower_mark_eV": -5.1, "upper_mark_eV": -1.9}, "Sn 5s": {"electrons_per_atom": 1.5, "centre_eV": -7.85, "lower_mark_eV": -9.7, "upper_mark_eV": -1.9}, "Sn 5p": {"electrons_per_atom": 2.9, "centre_eV": -3.38, "lower_mark_eV": -6.0, "upper_mark_eV": -0.5}, "Si 3p": {"electrons_per_atom": 3.0, "centre_eV": -3.28, "lower_mark_eV": -6.6, "upper_mark_eV": -0.5}}, "states_at_the_fermi_level_per_eV_per_atom": 0.41, "mean_states_per_eV_per_atom_in_ranges_from_the_fermi_level": {"−1.5 to 0 eV": 0.48, "−0.3 to 0 eV": 0.48, "0 to 0.3 eV": 0.38, "0 to 1.5 eV": 0.38}, "shares_at_the_fermi_level_percent": {"Sn 5p": 32, "Pt 5d": 26, "Sr 4d": 19, "Si 3p": 9, "Sn 5s": 3, "the rest": 10}, "states_at_the_fermi_level_per_eV_per_atom_of_its_element": {"Sr 4d": 0.39, "Pt 5d": 0.27, "Sn 5s": 0.047, "Sn 5p": 0.44, "Si 3p": 0.36}}, "ground_state": {"method": "r²SCAN", "program": "our DFT code", "energy_above_hull_meV_per_atom": 71, "magnetic_order": "none"}, "notes_on_the_results": {"notes": ["Within 1.5 eV of the Fermi level the density of states, per eV and atom and averaged over about 0.1 eV, is highest (0.68) at −0.60 eV. Within 1.5 eV of the Fermi level it is lowest (0.28) at the upper end of that range."]}, "run_times": {"this_property": ["Our DFT code, r²SCAN single point with density of states, 2 runs (10 atoms, 256 k-points, 1,372-point k-mesh for the density of states): 40 to 42 s each on 16 vCPUs (AMD EPYC).", "Of these, the runs added for the analysis of the shells (methods run: r²SCAN) used 11 vCPU-minutes.", "Of these, the runs added for the analysis of the Fermi level (methods run: r²SCAN) used 11 vCPU-minutes.", "A calculation may also rest on runs that weren't added for it."]}}